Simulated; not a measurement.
{"formula": "Rb3BiCl6", "space_group": "P2_1/c", "property": "vacancy", "of": {"defect": "Rb vacancy", "charge": 0}, "method": {"name": "r²SCAN+rVV10 supercell, relaxed in a fixed cell", "program": "dft", "known_error": "In 25 pure metals the vacancy's energy was 0.3 eV from the measured one on average and up to 1.1 eV off, and five vacancies other than O's in compounds with a gap were 0.2 to 1.1 eV too low; no alloy or metallic compound was checked, and of magnetic compounds only two oxides, whose O vacancies were 0.3 and 0.9 eV too high."}, "notes": ["Only the neutral defect was calculated, though in a crystal with a gap a charged one may cost less.", "An element's sites are numbered in the order in which the structure lists them.", "The values leave out spin–orbit coupling.", "The remaining notes are on the crystal's structure and ground state.", "Without spin–orbit coupling, the gap in r²SCAN+rVV10 of a compound of Pb, Bi or Po can be far wider than the real one, as it is in PbTe and Bi₂Te₃.", "With spin–orbit coupling a gap in r²SCAN+rVV10 is usually too narrow, so it needn't be nearer the real one than the gap without."], "structure": {"cell": {"a": 7.533, "b": 8.278, "c": 12.914, "beta": 122.96}, "sites": [["Rb", "2a", 0, 0, 0], ["Rb", "4e", 0.2103, 0.0832, 0.7446], ["Bi", "2d", 0.5, 0, 0.5], ["Cl", "4e", 0.1526, 0.1703, 0.4479], ["Cl", "4e", 0.2668, 0.7225, 0.4254], ["Cl", "4e", 0.403, 0.058, 0.2684]], "relaxed_in": "r²SCAN+rVV10", "starting_structure": "a calculated one from the Open Quantum Materials Database"}, "values": {"formation_energy_with_its_atom_put_in_its_element_eV": null, "element_as": null, "change_of_net_moment_muB": null}, "ground_state": {"method": "r²SCAN+rVV10", "program": "dft", "energy_above_hull_meV_per_atom": 20, "magnetic_order": "none"}, "notes_on_the_results": {"notes": ["Its energy isn't settled. Of the 47 atoms over 5.2 Å away, it moves 14 by more than the 0.5 Å that is allowed. The largest such move is Cl's 0.95 Å, so the supercell may be too small for it, or the crystal unstable. In a supercell of 60 atoms that repeats every 11.2 Å, the calculation gave 5.00 eV for the vacancy on Rb1, against bcc Rb (space group Im-3m). The vacancy is set against the supercell relaxed without it, which lies 0.17 eV under the undistorted crystal. The cell's net moment changed by 0.89 μB. A lone vacancy's energy in this crystal may be very different, so nothing here counts as a value. A learned potential (PET-OMat) gave DFT its first guess.", "The remaining notes are on the crystal's structure and ground state.", "The crystal lies 20 meV per atom above another structure of this formula, one built by analogy with a form of Rb₃TlCl₆, in space group P2_1/c too but with its atoms arranged differently."]}, "run_times": {"this_property": ["The learned potential PET-OMat, relaxations of a supercell with a vacancy (59 atoms, 2 defect positions): 68 s on 16 vCPUs (Intel Xeon).", "r²SCAN+rVV10 relaxation in a fixed cell, 9 runs (4 k-points): from 39 s (60 atoms, 7 steps) to 1.9 min (59 atoms, spin-polarised, 8 steps) on 16 vCPUs (Intel Xeon), summing to 12 min.", "r²SCAN+rVV10 single point, 14 runs: from 16 s (20 atoms, 36 k-points) to 2.5 min (59 atoms, 12 k-points, spin-polarised) on 16 vCPUs (Intel Xeon), summing to 14 min.", "r²SCAN+rVV10 single point (20 atoms, 12 k-points): 21 s on 4 vCPUs (Intel Xeon).", "Together these used 7.3 vCPU-hours.", "Its runs, timed or not, include those on the perfect crystal, but not any shared ones behind its element's energy."]}}